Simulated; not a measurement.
{"material": "amorphous Si₆₇N₃₃ at 2.723 g/cm³", "family": "covalent amorphous films", "design": {"base": "Si", "second": "N", "second_percent": 33, "third": null, "third_percent": 0, "fourth": null, "fourth_percent": 0, "packing": 103}, "nominal_atomic_percent": {"N": 33.0, "Si": 67.0}, "method": "One cell of this glass, which learned potentials quenched from the melt and DFT then relaxed. One cell's values scatter about the glass's. Springs hindered gas molecules from forming while it was hot, and where there is Si they also hinder any O from bonding to C or H. The density is an input. So fast a quench leaves far more dangling bonds than a real film has, and the composition may really crystallise or unmix. VASP then calculated the cells in r²SCAN+rVV10 at one k-point, without spin. A cell counts as relaxed if no force is over 0.15 eV/Å. A learned potential proposes how the ions follow a strain or a field, and directions in which it slides are pinned. That can leave one cell's modulus a fifth too high. The moduli are Voigt's averages, an upper bound. Neighbours are counted within 0.4 Å of the sum of their covalent radii but not across four-membered rings, and their means are over the atoms other than hydrogen. The mean bond length averages each kind of bond's median, and leaves out bonds to hydrogen. The formation energy is from the elements' crystals and molecules, whose runs had their own cutoff and k-meshes, with no correction. The electrons' responses are plain r²SCAN's. The spectrum is of independent electrons on a finer mesh, with the empty bands raised by HSE06's shift. The index is at 633 nm, from ε∞ in a finite field, with that spectrum's dispersion. A defect's absorption can pull a cell's index below √ε∞.", "check_against_measurements": {"summary": "Against measurements on deposited films, at their measured densities, this method's mean error, and its root-mean-square error in a change, were: Young's modulus 15% high and 31% (9 cases, and 4 with no value); index 31% high and 76% (10 cases, and 7 with no value); dielectric constant κ 4% low and 23% (13 cases, and 1 with no value). Over amorphous materials of all sorts, they were 1% high and 2% for 50 bond lengths, and 1% high and 13% for 53 coordination numbers. The index did no better than predicting no change. No formation energy or thermal conductivity was compared.", "properties": {"Young's modulus": {"bar": "missed, with an error in a change of 31%, against a bar of 22% and 143% for predicting no change", "least_change_taken_as_resolved": "37%"}, "dielectric constant κ": {"bar": "missed, with an error in a change of 23%, against a bar of 15% and 40% for predicting no change", "least_change_taken_as_resolved": "27%"}, "mean bond length": {"bar": "missed, with an error in a change of 2.7% among films, against a bar of 2% and 22% for predicting no change", "least_change_taken_as_resolved": "4%"}, "mean coordination number": {"bar": "missed, with an error in a change of 13% (15% among films), against a bar of 10% and 69% for predicting no change", "least_change_taken_as_resolved": "17%"}}, "failed": {"refractive index": "an error in a change of 76%, against a bar of 3.5% and 18% for predicting no change"}}, "atoms_in_the_cell": {"N": 34, "Si": 69}, "density_g_per_cm3": 2.723, "youngs_modulus_gpa": 155.653, "mean_coordination": 3.612, "mean_bond_length_angstrom": 2.022, "formation_energy_ev_per_atom": -0.446, "pressure_gpa": 0.879, "bulk_modulus_gpa": 109.092, "shear_modulus_gpa": 61.66, "failures": [], "structure_from_the_learned_potential": {"cubic_cell_side_angstrom": 11.376, "positions_angstrom": {"N": [[8.488, 0.27, 6.907], [6.851, 1.097, 3.597], [8.869, 2.807, 2.732], [1.052, 0.105, 4.665], [8.143, 10.061, 3.01], [6.318, 3.227, 1.937], [2.98, 0.525, 0.254], [6.948, 9.058, 0.723], [5.839, 0.276, 0.344], [3.891, 11.048, 4.928], [2.823, 9.421, 9.403], [0.208, 0.336, 2.052], [5.801, 1.284, 6.331], [2.077, 10.794, 7.089], [9.194, 9.338, 5.496], [9.571, 10.155, 0.548], [4.044, 9.396, 0.512], [5.517, 8.572, 9.718], [2.952, 1.812, 6.12], [1.06, 9.883, 0.083], [4.214, 3.375, 7.473], [4.927, 3.196, 4.535], [8.231, 2.646, 5.543], [10.935, 9.502, 3.343], [6.569, 10.247, 5.343], [3.398, 6.932, 10.779], [2.487, 10.344, 2.554], [5.365, 10.273, 2.729], [7.474, 9.197, 7.798], [9.616, 0.532, 4.241], [9.162, 7.734, 2.063], [4.188, 1.39, 2.508], [3.112, 1.008, 8.889], [4.808, 10.345, 7.585]], "Si": [[10.616, 7.757, 9.323], [7.262, 1.098, 11.015], [4.591, 2.468, 6.05], [0.825, 3.487, 8.194], [3.946, 8.531, 10.406], [2.782, 6.696, 7.32], [8.473, 9.242, 1.544], [5.585, 10.05, 1.023], [10.338, 2.273, 8.693], [3.275, 10.718, 8.314], [5.759, 8.926, 8.035], [5.498, 4.514, 1.069], [2.357, 1.511, 10.364], [7.949, 10.08, 6.404], [9.069, 4.207, 5.482], [3.113, 5.757, 9.479], [6.934, 8.083, 10.629], [9.007, 4.531, 11.176], [0.654, 6.737, 1.677], [0.887, 10.622, 3.194], [5.135, 4.125, 8.718], [1.139, 8.195, 6.483], [4.266, 3.267, 10.829], [9.403, 4.452, 3.177], [3.92, 11.027, 3.232], [2.649, 2.604, 2.559], [6.401, 6.613, 3.829], [10.786, 6.19, 11.06], [4.504, 7.665, 4.672], [1.049, 4.786, 10.109], [11.31, 4.667, 6.389], [2.823, 2.351, 7.767], [2.423, 0.256, 5.666], [9.52, 10.227, 4.035], [8.545, 9.005, 9.198], [2.861, 6.362, 0.994], [8.117, 6.34, 2.216], [10.582, 7.801, 3.148], [6.795, 5.794, 8.014], [3.497, 4.165, 4.021], [5.24, 11.055, 6.064], [2.592, 10.324, 0.802], [7.012, 2.549, 9.056], [4.475, 1.284, 0.669], [7.433, 1.684, 6.841], [0.481, 10.243, 7.561], [10.22, 0.638, 7.082], [9.458, 7.583, 5.422], [7.137, 5.905, 0.127], [2.075, 7.513, 4.358], [11.268, 1.447, 10.608], [5.634, 2.278, 3.225], [11.277, 3.387, 0.646], [2.018, 5.384, 5.427], [0.421, 2.01, 2.585], [10.812, 6.801, 7.16], [7.613, 6.03, 5.79], [0.315, 4.625, 2.666], [6.73, 10.719, 3.667], [11.106, 10.936, 0.605], [7.928, 2.834, 1.253], [5.031, 7.074, 6.867], [8.991, 10.971, 10.444], [11.091, 1.287, 4.883], [1.046, 9.37, 9.728], [4.416, 5.822, 2.682], [8.402, 1.754, 4.032], [8.759, 4.028, 8.932], [2.382, 4.021, 0.653]]}}, "structure_relaxed_by_dft": {"cubic_cell_side_angstrom": 11.376, "positions_angstrom": {"N": [[8.532, 0.197, 6.866], [6.87, 1.084, 3.596], [8.823, 2.852, 2.757], [1.092, 0.127, 4.638], [8.161, 10.061, 2.982], [6.304, 3.232, 1.955], [2.96, 0.571, 0.244], [6.965, 9.065, 0.686], [5.811, 0.286, 0.29], [3.923, 11.059, 4.909], [2.835, 9.444, 9.385], [0.227, 0.274, 2.037], [5.842, 1.277, 6.305], [2.115, 10.833, 7.071], [9.195, 9.276, 5.451], [9.595, 10.072, 0.52], [4.055, 9.441, 0.492], [5.519, 8.585, 9.719], [2.983, 1.826, 6.136], [1.089, 9.859, 0.068], [4.296, 3.354, 7.488], [4.907, 3.168, 4.502], [8.29, 2.597, 5.575], [10.969, 9.493, 3.352], [6.576, 10.224, 5.321], [3.363, 6.994, 10.828], [2.526, 10.354, 2.544], [5.39, 10.219, 2.72], [7.458, 9.174, 7.77], [9.612, 0.511, 4.223], [9.157, 7.731, 2.095], [4.307, 1.305, 2.475], [3.075, 1.041, 8.911], [4.826, 10.371, 7.588]], "Si": [[10.621, 7.755, 9.261], [7.267, 1.065, 11.037], [4.625, 2.461, 6.038], [0.872, 3.495, 8.23], [3.949, 8.568, 10.406], [2.78, 6.641, 7.47], [8.47, 9.219, 1.536], [5.602, 10.065, 1.005], [10.366, 2.263, 8.627], [3.292, 10.757, 8.316], [5.736, 8.921, 8.026], [5.536, 4.553, 1.095], [2.259, 1.518, 10.376], [7.957, 10.021, 6.367], [9.127, 4.156, 5.598], [2.924, 5.782, 9.636], [6.938, 8.056, 10.605], [8.943, 4.477, 11.12], [0.612, 6.807, 1.569], [0.945, 10.594, 3.199], [5.39, 3.925, 8.695], [1.203, 8.156, 6.6], [4.355, 3.413, 10.824], [9.401, 4.465, 3.263], [3.969, 11.077, 3.195], [2.082, 3.206, 2.62], [6.414, 6.661, 3.897], [10.661, 6.223, 11.026], [4.552, 7.655, 4.786], [0.886, 4.774, 10.163], [11.374, 4.65, 6.409], [2.866, 2.385, 7.78], [2.463, 0.282, 5.64], [9.532, 10.211, 4.015], [8.542, 8.983, 9.161], [2.847, 6.431, 1.056], [8.126, 6.34, 2.291], [10.612, 7.798, 3.125], [6.728, 5.824, 8.055], [3.547, 4.23, 4.064], [5.26, 11.055, 6.049], [2.607, 10.364, 0.797], [7.158, 2.425, 9.031], [4.455, 1.328, 0.698], [7.482, 1.622, 6.84], [0.54, 10.264, 7.553], [10.242, 0.602, 7.061], [9.458, 7.52, 5.379], [7.166, 5.916, 0.211], [2.135, 7.575, 4.447], [11.137, 1.349, 10.559], [5.609, 2.222, 3.188], [10.964, 3.277, 0.656], [2.114, 5.416, 5.548], [0.205, 1.935, 2.542], [10.821, 6.792, 7.112], [7.637, 5.958, 5.822], [0.226, 4.703, 2.471], [6.743, 10.708, 3.64], [11.12, 10.861, 0.604], [7.875, 2.822, 1.265], [4.979, 7.03, 6.971], [8.967, 10.937, 10.459], [11.093, 1.252, 4.87], [1.07, 9.377, 9.714], [4.437, 5.854, 2.684], [8.401, 1.745, 4.036], [8.806, 4.036, 8.824], [2.399, 4.132, 0.479]]}}, "run_times": ["melt and quenches on learned NEPs in LAMMPS, and an anneal on PET-MAD-S 1.6, 6 runs (97 to 103 atoms): 3,458 to 4,536 s each on 4 vCPUs (AMD EPYC).", "r²SCAN+rVV10 relaxation in VASP, 6 runs (97 to 103 atoms): 378 to 1,241 s each on 16 vCPUs (AMD EPYC).", "r²SCAN response to a field in VASP, 3 runs (97 to 103 atoms): 1,453 to 2,128 s each on 16 vCPUs (AMD EPYC).", "r²SCAN+rVV10 force constants in VASP, 3 runs (97 to 103 atoms): 465 to 525 s each on 16 vCPUs (AMD EPYC).", "r²SCAN+rVV10 elastic constants in VASP, 6 runs (97 to 103 atoms): 681 to 1,042 s each on 16 vCPUs (AMD EPYC, Intel Xeon).", "HSE06 levels in VASP, 4 runs (97 to 103 atoms): 105 to 148 s each on 16 vCPUs (AMD EPYC).", "r²SCAN optical spectrum in VASP, 4 runs (97 to 103 atoms): 342 to 521 s each on 16 vCPUs (AMD EPYC, Intel Xeon).", "r²SCAN response to a field in VASP (again, by damped steps, as the Born charges had missed their sum rule) (103 atoms): 6,557 s on 16 vCPUs (AMD EPYC).", "r²SCAN response to a field in VASP, with no result: 5,008 s on 16 vCPUs (AMD EPYC)."]}